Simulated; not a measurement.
{"formula": "Mo3Zn3C", "space_group": "Fd-3m", "property": "electric field gradients and quadrupole couplings", "method": {"name": "r²SCAN", "program": "dft", "known_error": "In our tests on 74 crystals, 83 quadrupole couplings of various elements lay typically 10% from the measured ones, and within 25% four times in five, though small ones can be far off."}, "notes": ["The gradients are for atoms at rest. Vzz is the tensor's principal value of largest size. A coupling is the size of eQVzz/h, for the isotope's tabulated quadrupole moment Q (Stone, IAEA, INDC(NDS)-0833, 2021). A site's number counts its element's sites in the structure's order."], "caution": "Some of these results are doubtful; see the notes after them.", "structure": {"origin_choice": 2, "cell": {"a": 11.314}, "sites": [["Mo", "48f", 0.4363, 0.125, 0.125], ["Zn", "16c", 0, 0, 0], ["Zn", "32e", 0.2094, 0.2094, 0.2094], ["C", "16d", 0.5, 0.5, 0.5]], "relaxed_in": "r²SCAN", "starting_structure": "a calculated one from the Alexandria database"}, "values": {"sites": {"Mo": {"Vzz_1e21_V_per_m2": -11.5, "asymmetry": 0.33, "isotope": "95Mo", "quadrupole_coupling_size_MHz": 6.14, "highest_NQR_line_MHz": 1.81}, "Zn1": {"Vzz_1e21_V_per_m2": 2.59, "asymmetry": 0.0, "Vzz_axis": "along ⟨111⟩", "isotope": "67Zn", "quadrupole_coupling_size_MHz": 7.64, "highest_NQR_line_MHz": 2.29}, "Zn2": {"Vzz_1e21_V_per_m2": 1.23, "asymmetry": 0.0, "Vzz_axis": "along ⟨111⟩", "isotope": "67Zn", "quadrupole_coupling_size_MHz": 3.64, "highest_NQR_line_MHz": 1.09}, "C": {"Vzz_1e21_V_per_m2": 0.07, "asymmetry": 0.0}}}, "ground_state": {"method": "r²SCAN", "program": "dft", "energy_above_hull_meV_per_atom": 0, "magnetic_order": "none"}, "notes_on_the_results": {"notes": ["At Mo and C, a coarser mesh of k-points may change the gradient by up to a quarter, or by 0.04 × 10²¹ V/m² where it is small.", "The remaining notes are on the crystal's structure and ground state.", "The ground state's bands, in r²SCAN, touch or overlap only slightly, and that functional can close a real gap."]}, "run_times": {"this_property": ["r²SCAN single point with electric field gradients (28 atoms, 7×7×7 k-mesh): 11 s on 16 vCPUs (Intel Xeon).", "r²SCAN single point with electric field gradients (28 atoms, 5×5×5 k-mesh): 21 s on 4 vCPUs (Intel Xeon).", "Together these used 4.3 vCPU-minutes."]}}